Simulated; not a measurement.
{"formula": "SiC", "space_group": "R3m", "property": "point defect", "of": {"defect": "C vacancy", "site": ["C", "3a", 0, 0, 0.3167]}, "method": {"name": "HSE06 supercell at one k-point, with the atoms held where r²SCAN left them after a search in PBEsol, and corrected for its size", "program": "VASP 6.6.1, with our DFT code for the band gap and the permittivities, and pydefect 0.10.1 for the correction", "known_error": "Seven anion vacancies' levels were 0.5 eV from measured ones on average."}, "notes": ["The remaining notes are on the crystal's structure and ground state.", "The gap in r²SCAN is typically 20 to 30% too narrow, by our tests."], "caution": "Some of these results are doubtful; see the notes after them.", "values": {"host_band_gap_eV": 2.85, "stable_charges": [2, 1, 0, -1], "transition_levels": [{"charges": "+2/+1", "above_valence_band_eV": 1.64, "below_conduction_band_eV": 1.21}, {"charges": "+1/0", "above_valence_band_eV": 1.74, "below_conduction_band_eV": 1.12}, {"charges": "0/-1", "above_valence_band_eV": 2.84, "below_conduction_band_eV": 0.01}]}, "structure": {"cell": {"a": 3.078, "c": 37.775}, "sites": [["Si", "3a", 0, 0, 0], ["Si", "3a", 0, 0, 0.1334], ["Si", "3a", 0, 0, 0.2668], ["Si", "3a", 0, 0, 0.5334], ["Si", "3a", 0, 0, 0.7334], ["C", "3a", 0, 0, 0.05], ["C", "3a", 0, 0, 0.1833], ["C", "3a", 0, 0, 0.3167], ["C", "3a", 0, 0, 0.5835], ["C", "3a", 0, 0, 0.7835]], "relaxed_in": "r²SCAN", "starting_structure": "a calculated one from the Materials Project"}, "ground_state": {"method": "r²SCAN", "program": "our DFT code", "energy_above_hull_meV_per_atom": 0, "magnetic_order": "none"}, "notes_on_the_results": {"notes": ["Charges from +4 to −2 were calculated, in a supercell of 120 atoms whose images lie 10.7 Å apart. There, at one mean-value k-point, away from Γ, VASP relaxed 20 defect structures with PBEsol, and then, with r²SCAN, the best at each charge that the defect held. A relaxation stops, often at its first step in the second functional, once it is predicted to gain under 4 meV more in the first or 8 meV in the second, and that gain is counted. One that runs out of steps may have up to 50 meV left. The size correction (after Kumagai and Oba) uses a static permittivity of 9.8 to 10.3 by axis. Of three sites it is on the one that is lowest at a charge of +4, by 0.04 and 0.15 eV in PBEsol. Its other charges were started only there, and on another site its levels may differ. Of the five sites that C has, only three were calculated.", "VASP then ran HSE06 on five of the defect's structures and on the perfect cell, with the atoms held. Those are the states that were stable in r²SCAN or might become so, and the hybrid hasn't tested any other charge. The valence-band top is the perfect cell's highest level, moved by r²SCAN's step from its k-point to the true top, and the gap of 2.9 eV is HSE06's by our DFT code.", "As the Fermi level rises through the gap, the defect's charge goes from +2 to +1, then 0, then −1. (+2/+1) lies 1.64 eV above the valence-band top and 1.21 eV below the conduction-band bottom. (+1/0) lies 1.74 eV above the valence-band top and 1.12 eV below the conduction-band bottom. (0/−1) lies 2.84 eV above the valence-band top and 0.01 eV below the conduction-band bottom.", "Counting from the valence-band top, the study from r²SCAN's energies, in the same gap, has (+2/+1) at 1.67 eV; (+1/0) at 1.90 eV; (0/−1) at 2.85 eV.", "At a charge of +2, its 4 nearest Si (at first 1.89 Å away) move about 0.15 Å outwards. At a charge of +1, with one unpaired electron and 55% of the atoms' spin on four Si, its 4 nearest Si (at first 1.89 Å away) move about 0.05 Å outwards. At a charge of 0, its 4 nearest Si (at first 1.89 Å away) move about 0.05 Å inwards. At a charge of −1, with one unpaired electron and 55% of the atoms' spin on two Si, its 4 nearest Si (at first 1.89 Å away) move about 0.1 Å inwards.", "The charge +1 is stable by only 0.05 eV, which is within this method's error, so it may not be stable at all. The level (0/−1) lies so near the conduction-band bottom that the charge −1 may not be stable. HSE06 often makes so wide a gap too narrow, by a few tenths of an eV or, in the widest, by over 2 eV, so levels may lie further from one edge or both than is given, and one just inside the true gap may be missed.", "The remaining notes are on the crystal's structure and ground state.", "Another structure of this formula is level with the crystal within the error of its estimate. The estimate rests on a stored DFT result in VASP's r²SCAN, shifted by a fit to the scale of our DFT code's r²SCAN. Only the shift depends on a structure that a learned potential relaxed."]}, "run_times": {"this_property": ["Our DFT code, r²SCAN single point (10 atoms, 121 k-points): 5 s on 4 vCPUs (AMD EPYC).", "Our DFT code, HSE06 single point with band energies (10 atoms, 121 k-points, bands at 2 k-points): 2.6 min on 16 vCPUs (AMD EPYC).", "Our DFT code, r²SCAN single point with band energies (10 atoms, 200 k-points, bands at 4 k-points): 7 s on 4 vCPUs (AMD EPYC).", "Our DFT code, r²SCAN DFPT Γ-point phonons, permittivity and Born charges with their ground state (10 atoms, 121 k-points, 256-point k-mesh for the density and further k-points of its own for the field's response): 18 s on 16 vCPUs (AMD EPYC).", "pydefect, finite-size charge corrections, 25 runs: 1 to 2 s each on 4 vCPUs, summing to 49 s.", "Its runs, timed or not, include those on the perfect crystal, and the semilocal search for the defect's structures."]}}